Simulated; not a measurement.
{"formula": "GaSb", "space_group": "F-43m", "property": "relaxed structure and ground state", "method": {"name": "vdW-DF3-opt2", "program": "VASP 6.6.1", "in_general": "The crystal is relaxed with density functional theory in VASP, a plane-wave PAW code, using vdW-DF3-opt2, a nonlocal van der Waals functional, with spin. DFT starts from a learned potential's guess (PET-MAD or PET-OMat) where that lies near the starting structure, and from the starting structure too where the guess goes far. A few collinear magnetic orders are tried wherever a moment survives, and the relaxation keeps the starting symmetry unless such an order lowers it. All this is at 0 K, for perfectly ordered crystals, without zero-point energy, spin–orbit coupling or a Hubbard U. VASP gives the energies, forces and stresses, and our own optimiser moves the atoms and the cell, with the stress corrected for the finite cutoff."}, "structure": {"cell": {"a": 6.168}, "sites": [["Ga", "4a", 0, 0, 0], ["Sb", "4c", 0.25, 0.25, 0.25]], "relaxed_in": "vdW-DF3-opt2", "starting_structure": "a calculated one from the Materials Project", "before_relaxation": {"space_group": "F-43m", "cell": {"a": 6.137}, "sites": [["Ga", "4a", 0, 0, 0], ["Sb", "4c", 0.25, 0.25, 0.25]]}}, "values": {"volume_Å3_per_atom": 29.34, "density_g_per_cm3": 5.42, "formation_energy_eV_per_atom": -0.129, "band_gap_eV": 0.0, "magnetic_order": "none"}, "notes_on_the_results": {"notes": ["Relaxed GaSb: space group F-43m, 2 atoms in the primitive cell, 29.34 Å³ per atom, 5.42 g/cm³", "Neighbours: Ga has 4 Sb at 2.67 Å [tetrahedron]. Sb has 4 Ga at 2.67 Å [tetrahedron].", "Formation energy: −0.129 eV per atom, from α-Ga (space group Cmce) and rhombohedral Sb (space group R-3m).", "Magnetism: no moments survive from a start with parallel spins.", "Band gap (vdW-DF3-opt2): none, or under 0.05 eV, as the valence and conduction bands touch or nearly do. The density of states at the Fermi level, averaged over about 0.1 eV, is under 0.02 per eV per atom."]}, "run_times": {"this_calculation": ["VASP, vdW-DF3-opt2 single point (2 atoms, 5×5×5 k-mesh, spin-polarised, light settings): 9 s on 16 vCPUs (AMD EPYC).", "The learned potential PET-OMat, finite-difference Hessian to precondition DFT's relaxation, 2 runs (2 atoms): 9 to 10 s each on 4 vCPUs (AMD EPYC).", "VASP, vdW-DF3-opt2 relaxation, 2 runs (2 atoms, 3 steps): 32 s (9×9×9 k-mesh) and 77 s (12×12×12 k-mesh) on 16 vCPUs (AMD EPYC).", "VASP, vdW-DF3-opt2 single point with band energies (2 atoms, 9×9×9 k-mesh, bands at 320 k-points): 59 s on 16 vCPUs (AMD EPYC).", "Together these used 48 vCPU-minutes."]}}